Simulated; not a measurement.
{"formula": "FeSbSe", "space_group": "P2_1/c", "property": "point defect", "of": {"defect": "Fe vacancy"}, "method": {"name": "HSE06 supercell at one k-point, with the atoms held where r²SCAN left them after a search in PBEsol, and corrected for its size", "program": "VASP 6.6.1, with our DFT code for the band gap and the permittivities, and pydefect 0.10.1 for the correction", "known_error": "This sort of defect wasn't checked systematically, but donors' levels deeper than 0.1 eV were 0.3 eV from measured ones on average, and anion vacancies' 0.5 eV."}, "notes": ["Charges from +2 to −4 were calculated, in a supercell of 72 atoms whose images lie 11.5 Å apart. There, at one mean-value k-point, away from Γ, VASP relaxed 18 defect structures with PBEsol, and then, with r²SCAN, the best at each charge that the defect held. A relaxation stops, often at its first step in the second functional, once it is predicted to gain under 4 meV more in the first or 8 meV in the second, and that gain is counted. One that runs out of steps may have up to 50 meV left. The size correction (after Kumagai and Oba) uses a static permittivity of 34 to 36 by axis.", "HSE06 may make the gap of a non-magnetic compound of Fe far too wide, as it does pyrite's by over 1 eV, so levels may lie nearer one edge or both than is given."], "caution": "Some of these results are doubtful; see the notes after them.", "structure": {"cell": {"a": 6.205, "b": 6.099, "c": 6.211, "beta": 113.35}, "sites": [["Fe", "4e", 0.2096, 0.0089, 0.202], ["Sb", "4e", 0.3569, 0.638, 0.1248], ["Se", "4e", 0.1461, 0.1376, 0.8278]], "relaxed_in": "r²SCAN", "starting_structure": "a calculated one from the Materials Project"}, "values": {"host_band_gap_eV": 1.17, "stable_charges": null, "transition_levels": [{"charges": "0/-1", "above_valence_band_eV": null, "below_conduction_band_eV": null}]}, "ground_state": {"method": "r²SCAN", "program": "our DFT code", "energy_above_hull_meV_per_atom": 137, "magnetic_order": "none"}, "notes_on_the_results": {"notes": ["VASP then ran HSE06 on five of the defect's structures and on the perfect cell, with the atoms held. Those are the states that were stable in r²SCAN or might become so, and the hybrid hasn't tested any other charge. The valence-band top is the perfect cell's highest level, moved by r²SCAN's step from its k-point to the true top, and the gap of 1.2 eV is HSE06's by our DFT code. These values leave out spin–orbit coupling, which hardly changes the ground state's gap.", "As the Fermi level rises through the gap, the defect's charge seems to go from 0 to −1. (0/−1) isn't settled: at a charge of 0, a further hole may well be held like the one before it, but this method can't show by how much. It isn't known whether the defect can turn positive.", "Counting from the valence-band top, the study from r²SCAN's energies, in the same gap, has (+1/−1) unsettled at 0.80 eV. Not all of that study's levels are settled.", "At a charge of −1, with one unpaired electron, its 3 nearest Se (at first 2.32 to 2.38 Å away) move by under 0.05 Å on average, its 3 nearest Sb (at first 2.56 to 2.59 Å away) move by under 0.05 Å on average, and its nearest Fe (at first 2.81 Å away) moves about 0.1 Å outwards.", "In HSE06 some of the charge is in a band at a charge of +1 and −3, so those are left out.", "At a charge of −1, HSE06 leaves a force of 1.1 eV/Å, net of any in the perfect cell, on an atom, so that state might gain up to some tenths of an eV by relaxing. At a charge of −1 a carrier has a wide orbital, which in so small a cell gains up to 0.10 eV too much by exchange with itself, so it may be bound that much less.", "At a charge of −1 the host's own atoms have taken moments in the hybrid, which the runs without spin lack. That can make it far too stable, so these levels and energies can't be trusted.", "These further numbers aren't settled. A state at a charge of +1 isn't counted, since some of the charge is in a band. If it is counted, then by HSE06's own states, at +1, 0, −1, −2 and −3, (0/−1) lies 5.50 eV inside the valence band, and (+1/−1) lies 0.18 eV below the conduction-band bottom. A level so far inside a band says little of the defect, since one of its two states is then far from the lowest at its charge. The energy of so spread an electron depends on the cell. At its one k-point, the perfect crystal's lowest empty level lies 0.00 eV above the conduction-band bottom, and the electron gains up to 0.10 eV by exchange with itself.", "The study in r²SCAN has these doubts, which the hybrid hasn't tested. Two or more of the vacancy's holes can bond the anions around it in many ways, and the search began from few of those. In our tests on cations' vacancies a wider one lowered some states by over 1 eV, and changed the stable charges of 25 of 38, mostly by adding a positive one low in the gap. So at the charges that hold that many holes the energy may be too high, and a stable charge or a level may be missing or wrong.", "The remaining notes are on the crystal's structure and ground state.", "Without spin–orbit coupling, a narrow gap in r²SCAN of a compound of Sb, Te, Hg or Tl can be too wide as well as too narrow."]}, "run_times": {"this_property": ["Our DFT code, r²SCAN single point (12 atoms, 48 k-points): 12 s on 4 vCPUs (AMD EPYC).", "Our DFT code, HSE06 single point with band energies (12 atoms, 72 k-points, bands at 8 k-points): 4.6 min on 16 vCPUs (AMD EPYC).", "Our DFT code, HSE06 single point (12 atoms, 72 k-points): 1.9 min on 16 vCPUs (AMD EPYC).", "Our DFT code, r²SCAN single point with band energies (12 atoms, 96 k-points, bands at 4 k-points): 15 s on 4 vCPUs (AMD EPYC).", "Our DFT code, r²SCAN DFPT Γ-point phonons, permittivity and Born charges with their ground state (12 atoms, 180 k-points, further k-points of its own for the field's response): 4.6 min on 16 vCPUs (Intel Xeon).", "pydefect, finite-size charge corrections, 25 runs: 2 to 3 s each on 4 vCPUs, summing to 54 s.", "Its runs, timed or not, include those on the perfect crystal, and the semilocal search for the defect's structures."]}}